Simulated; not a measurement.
{"formula": "BaIr4Bi12", "space_group": "Im-3", "property": "orbital make-up of the electronic states", "method": {"name": "r²SCAN+rVV10, with Löwdin's projections of the states", "program": "our DFT code", "known_error": "In our tests on 61 crystals, our DFT code and VASP agreed within 0.05 eV on a centre and 1 point on a share nine times in ten, but another choice of orbitals often changes a share by 10 to 60% of itself, and typically moves a centre by 0.1 eV, or by 0.3 for an early metal's d and 0.7 for a metal's p."}, "notes": ["Our DFT code projects the states on free atoms' orbitals, made orthogonal by Löwdin's method, and our own script averages over energy, so counts and shares are approximate.", "A shell's centre is the mean energy of the middle 80% of its filled states, over all its element's atoms, and its marks are the means around their 10% and 90% points. Its count includes its share of the bonds, so a formally empty shell has one too.", "Energies are from the Fermi level, and states are counted down to −12 eV, or −17 for Ba 5p, Bi 6s and Bi 6p. A shell may have gaps between its marks, so its centre is a mean and needn't be a level. Weight in a distant band can pull a mark far out, and the centre too.", "Densities of states are of both spins, and are converged to about 5%, except beside narrow peaks and in dips. Those at the Fermi level are averaged over about 0.1 eV, so beside a steep edge they take in its tail.", "The rest of the states lies in shells that aren't named, such as most elements' outer s, or in no orbital, as between the atoms. Most metals' empty p shells aren't projected on, so their neighbours' counts and shares take in part of that weight.", "The empty d shell of Ba is projected on for the shares, and not for the counts.", "The d shell of Ba is wide enough to take in part of the neighbours' states, so its weight at the Fermi level can be too high.", "These states are calculated without spin–orbit coupling, which would split Ba 5p, Bi 6p and Ir 5d."], "structure": {"cell": {"a": 9.787}, "sites": [["Ba", "2a", 0, 0, 0], ["Ir", "8c", 0.25, 0.25, 0.25], ["Bi", "24g", 0, 0.1593, 0.3386]], "relaxed_in": "r²SCAN+rVV10", "starting_structure": "a calculated one from the Alexandria database"}, "values": {"filled_shells": {"Ba 5p": {"electrons_per_atom": 6.0, "centre_eV": -14.68, "lower_mark_eV": -14.7, "upper_mark_eV": -13.8}, "Ir 5d": {"electrons_per_atom": 8.2, "centre_eV": -3.09, "lower_mark_eV": -4.8, "upper_mark_eV": -1.7}, "Bi 6s": {"electrons_per_atom": 1.8, "centre_eV": -11.48, "lower_mark_eV": -13.0, "upper_mark_eV": -7.3}, "Bi 6p": {"electrons_per_atom": 3.2, "centre_eV": -3.44, "lower_mark_eV": -6.9, "upper_mark_eV": -1.3}}, "states_at_the_fermi_level_per_eV_per_atom": 0.41, "mean_states_per_eV_per_atom_in_ranges_from_the_fermi_level": {"−1.5 to 0 eV": 0.33, "−0.3 to 0 eV": 0.32, "0 to 0.3 eV": 0.68, "0 to 1.5 eV": 0.52}, "shares_at_the_fermi_level_percent": {"Bi 6p": 44, "Ir 5d": 33, "Bi 6s": 13, "Ba 5d": 4, "the rest": 6}, "states_at_the_fermi_level_per_eV_per_atom_of_its_element": {"Ba 5d": 0.25, "Ir 5d": 0.57, "Bi 6s": 0.077, "Bi 6p": 0.26}}, "ground_state": {"method": "r²SCAN+rVV10", "program": "our DFT code", "energy_above_hull_meV_per_atom": 0, "magnetic_order": "none"}, "notes_on_the_results": {"notes": ["Within 1.5 eV of the Fermi level the density of states, per eV and atom and averaged over about 0.1 eV, is highest (0.88) at −1.30 eV. Within 1.5 eV of the Fermi level it is lowest (0.022) at −0.70 eV."]}, "run_times": {"this_property": ["Our DFT code, r²SCAN+rVV10 single point with density of states, 2 runs (17 atoms, 5×5×5 k-mesh, 10×10×10 k-mesh for the density of states): 23 to 31 s each on 16 vCPUs (AMD EPYC).", "Of these, the runs added for the analysis of the shells (methods run: r²SCAN+rVV10) used 6.1 vCPU-minutes.", "Of these, the runs added for the analysis of the Fermi level (methods run: r²SCAN+rVV10) used 8.3 vCPU-minutes.", "A calculation may also rest on runs that weren't added for it."]}}